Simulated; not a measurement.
{"material": "amorphous SiO₂/largely crystalline HfO₂ with an oxide layer of 75% Ba and 25% La", "family": "dipole layers between amorphous silica and largely crystalline hafnia", "design": {"dopant": "Ba", "codopant": "La", "share": 25}, "added_cations_1e14_per_cm2": {"Ba": 5.44, "La": 1.81}, "method": "Learned potentials made this structure. NEP89 quenched the two films, and PET-MAD relaxed them, and then, with every mass set to 25 u, melted the middle of the stack at 5000 K, held it at 3200 K for 4.5 ps, cooled it to 1400 K in 9 ps and then to 100 K, and relaxed it. r²SCAN at 500 eV (PAW, Γ point, dipole correction) then relaxed it for up to 12 steps, towards 0.12 eV/Å. Atoms tagged 0 stayed where the potentials put them, and those tagged 2 moved as one body. The undoped stacks' and crystalline oxides' values were calculated beforehand in the DFT code, with the same PAW files. A threshold shift is the vacuum step of a blank, which is the same stack with a layer of HfO₂, less this stack's.", "check_against_measurements": "This method missed its check: for six elements, differences between mean shifts were 0.32 V off, where 0.25 was allowed and predicting no change gives 0.44. That supports a large change's direction, and not its size. The other quantities are unchecked. No measured shift was compared for Ba.", "limits": "There is no silicon channel, gate metal or fixed charge, and the layer was put at the interface by hand. The potentials have no explicit long-range electrostatics. PET-MAD's energies favour large dipoles more than r²SCAN's do, so it probably exaggerates differences between layers. The slab's free faces can set its gap. The melt's height is fixed by an assumed volume for each oxide, which the added thickness mostly repeats.", "note": "This is one small glass. Its step scatters from glass to glass by 0.6 to 1.2 V, depending on the layer, so only the mean of many is a prediction. A state's shares are as the DFT code divides it among the atoms, and another division would give other shares.", "zero_of_the_shifts": "The blank only adds HfO₂ to HfO₂, which should shift nothing, yet its vacuum step lies 0.26 ± 0.05 V from that of the stack with no layer, for an unknown cause. So the zero of these shifts is unsure by about that much, and those from the blank were mostly more negative than the measured ones.", "threshold_shift_of_all_cells_V": {"mean": -1.266, "standard_error": 0.076, "cells": 128, "mean_from_the_stack_with_no_layer": -1.001}, "r2SCAN": {"vacuum_step_hafnia_less_silica_eV": -1.004, "slab_gap_eV": 3.971, "highest_filled_state_shares": {"O": 0.88, "Si": 0.0, "Hf": 0.01, "Ba": 0.01, "La": 0.09}, "lowest_empty_state_shares": {"O": 0.59, "Si": 0.11, "Hf": 0.1, "Ba": 0.16, "La": 0.04}, "threshold_shift_V": -0.641, "largest_force_left_eV_per_angstrom": 0.259, "dopants": {"Ba": {"effective_coordination_number": 5.49, "oxygen_bond_angstrom": 2.711, "share_of_its_oxygens_on_Si": 0.5, "share_of_its_oxygens_on_Hf": 0.46}, "La": {"effective_coordination_number": 4.9, "oxygen_bond_angstrom": 2.374, "share_of_its_oxygens_on_Si": 0.1, "share_of_its_oxygens_on_Hf": 0.8}}, "Si_O_Si_bridges": 45, "oxygens_on_one_Si": 6, "O_O_bonds": 0}, "structure_from_the_learned_potentials": {"cell_angstrom": [10.5, 10.5, 29.0], "elements": "O Si Si O O Si Si O O Si O O Si O O O O O Si O O O O O O O O O Si O O Si O O O Si Si O O O Si O O O Si O O Si O O Si Si Si O Si O O O O Si O O Si Si Si O Si Si O O O O O O Hf O Hf Hf O O O O Hf Hf O Hf O O O O O O Hf Hf O O Hf Hf O O Hf O O Hf Hf O O O O Hf Hf O O Hf O O Hf O O O O O Hf O O Hf O Hf O Hf O O O O Hf O O O Hf O O O O Hf Ba O O O O Ba Ba Ba Ba La O O O La O Ba O", "tags": "01110100000101101000111101010101000000001111011110100011100101011101100111221122212122111222121122112212222111121121112212121211122222121122112111111111111111111", "positions_angstrom": [[0.079, 10.281, 7.372], [8.414, 10.188, 12.927], [7.866, 5.514, 10.824], [5.148, 2.522, 12.3], [1.404, 2.57, 7.168], [6.847, 3.233, 8.971], [5.028, 10.358, 6.736], [2.867, 2.865, 5.058], [10.083, 4.404, 7.391], [9.795, 4.608, 5.78], [2.537, 8.238, 8.14], [8.102, 2.521, 9.823], [1.362, 2.436, 5.546], [8.924, 9.112, 11.736], [4.495, 0.386, 10.728], [9.0, 10.304, 5.213], [7.794, 7.114, 10.427], [5.268, 10.115, 8.315], [1.043, 3.939, 7.968], [8.203, 4.44, 5.429], [8.776, 9.137, 8.999], [2.779, 7.208, 11.344], [0.985, 3.467, 9.46], [0.975, 8.73, 10.094], [4.459, 1.349, 6.432], [2.891, 2.472, 11.01], [0.972, 0.906, 5.156], [5.118, 6.404, 11.731], [0.024, 10.211, 5.734], [1.422, 4.611, 11.69], [4.045, 9.175, 6.203], [4.574, 2.036, 10.911], [6.815, 3.069, 7.212], [0.403, 8.743, 5.213], [2.076, 5.134, 7.573], [9.358, 0.05, 8.424], [3.682, 5.298, 7.795], [0.218, 3.483, 5.019], [10.279, 6.094, 5.33], [7.656, 1.917, 5.093], [4.162, 6.823, 10.538], [0.362, 7.035, 12.027], [7.596, 5.224, 12.377], [1.893, 9.274, 12.678], [0.621, 7.326, 5.953], [3.951, 5.654, 9.389], [8.419, 1.141, 12.057], [5.254, 9.738, 9.851], [6.732, 9.598, 10.476], [2.228, 7.192, 5.742], [1.491, 8.216, 11.588], [4.264, 2.882, 5.904], [7.805, 0.562, 5.958], [8.265, 0.832, 7.503], [9.208, 1.774, 10.767], [5.434, 2.593, 9.582], [7.043, 4.753, 9.581], [6.435, 10.212, 5.954], [4.238, 3.925, 7.161], [0.425, 5.751, 11.005], [4.31, 6.599, 7.041], [1.039, 6.268, 9.602], [3.308, 7.849, 6.751], [1.418, 3.147, 10.948], [1.148, 7.707, 8.822], [9.928, 0.805, 9.709], [7.058, 3.302, 5.641], [8.081, 8.691, 10.398], [4.593, 8.285, 9.974], [5.545, 3.432, 5.024], [0.199, 7.421, 7.538], [0.071, 2.389, 11.539], [9.58, 3.728, 20.258], [1.325, 7.388, 19.38], [4.078, 3.799, 22.455], [0.196, 3.802, 23.929], [5.032, 9.157, 19.591], [5.685, 5.86, 16.368], [5.493, 5.554, 21.972], [2.964, 5.549, 22.167], [2.638, 0.298, 23.977], [0.217, 6.218, 15.343], [6.741, 2.048, 23.555], [0.432, 5.683, 19.893], [8.215, 5.55, 22.167], [6.742, 9.048, 23.555], [1.979, 4.852, 17.226], [4.166, 2.056, 18.288], [6.429, 7.663, 19.091], [7.887, 7.298, 23.979], [5.447, 3.802, 23.927], [5.49, 2.052, 21.97], [3.006, 3.79, 18.579], [1.493, 9.047, 23.557], [3.567, 0.951, 15.832], [1.703, 4.115, 20.007], [1.492, 5.548, 23.558], [4.079, 7.299, 22.456], [1.125, 10.261, 16.49], [8.702, 4.029, 16.506], [1.492, 2.048, 23.555], [0.196, 0.302, 23.928], [0.318, 3.146, 14.884], [9.329, 3.799, 22.455], [9.328, 7.301, 22.455], [0.196, 7.304, 23.931], [0.242, 2.053, 21.972], [1.367, 0.027, 19.326], [9.549, 1.991, 18.259], [8.239, 7.088, 18.417], [5.467, 5.767, 19.846], [2.965, 9.048, 22.167], [9.376, 8.777, 18.182], [8.446, 3.716, 18.455], [7.888, 0.298, 23.978], [9.804, 5.547, 18.225], [0.193, 4.529, 16.242], [6.338, 0.128, 19.087], [2.637, 7.296, 23.98], [2.964, 2.051, 22.166], [7.327, 5.321, 19.188], [8.214, 9.05, 22.167], [2.624, 0.492, 17.579], [2.638, 3.798, 23.981], [9.393, 7.223, 20.332], [9.328, 0.3, 22.454], [4.165, 0.339, 20.412], [5.509, 1.798, 19.799], [7.45, 6.815, 16.548], [4.077, 0.3, 22.454], [5.446, 0.303, 23.928], [0.243, 5.554, 21.973], [8.214, 2.05, 22.165], [5.446, 7.302, 23.93], [0.118, 9.036, 19.823], [0.242, 9.052, 21.971], [9.598, 0.303, 20.386], [4.583, 5.373, 18.018], [6.743, 5.548, 23.557], [5.493, 9.052, 21.972], [4.255, 7.289, 20.354], [1.679, 2.271, 18.198], [7.888, 3.798, 23.98], [0.335, 1.876, 19.778], [1.47, 0.911, 14.122], [4.524, 6.874, 15.221], [3.78, 9.356, 18.057], [6.712, 2.775, 18.486], [4.499, 3.891, 20.232], [8.87, 7.19, 13.993], [8.262, 3.166, 14.009], [2.184, 7.462, 16.787], [4.711, 8.756, 13.256], [5.613, 1.957, 16.317], [7.022, 9.611, 13.452], [9.516, 10.24, 14.108], [9.481, 5.126, 10.686], [9.256, 0.224, 16.696], [5.764, 4.191, 15.362], [4.196, 4.671, 13.228], [7.562, 1.238, 15.713]]}, "structure_after_r2SCAN": {"cell_angstrom": [10.5, 10.5, 29.0], "elements": "O Si Si O O Si Si O O Si O O Si O O O O O Si O O O O O O O O O Si O O Si O O O Si Si O O O Si O O O Si O O Si O O Si Si Si O Si O O O O Si O O Si Si Si O Si Si O O O O O O Hf O Hf Hf O O O O Hf Hf O Hf O O O O O O Hf Hf O O Hf Hf O O Hf O O Hf Hf O O O O Hf Hf O O Hf O O Hf O O O O O Hf O O Hf O Hf O Hf O O O O Hf O O O Hf O O O O Hf Ba O O O O Ba Ba Ba Ba La O O O La O Ba O", "tags": "01110100000101101000111101010101000000001111011110100011100101011101100111221122212122111222121122112212222111121121112212121211122222121122112111111111111111111", "positions_angstrom": [[0.079, 10.281, 7.372], [8.148, 10.078, 12.733], [7.805, 5.503, 10.619], [5.088, 2.628, 12.26], [1.404, 2.57, 7.168], [6.792, 3.22, 8.918], [5.028, 10.358, 6.736], [2.867, 2.865, 5.058], [10.083, 4.404, 7.391], [9.795, 4.608, 5.78], [2.537, 8.238, 8.14], [8.044, 2.536, 9.796], [1.362, 2.436, 5.546], [8.834, 9.042, 11.615], [4.47, 0.428, 10.727], [9.0, 10.304, 5.213], [7.689, 7.099, 10.255], [5.268, 10.115, 8.315], [1.043, 3.939, 7.968], [8.203, 4.44, 5.429], [8.799, 9.105, 8.912], [2.744, 7.152, 11.36], [0.946, 3.438, 9.44], [0.967, 8.713, 10.083], [4.459, 1.349, 6.432], [2.82, 2.482, 11.02], [0.972, 0.906, 5.156], [5.102, 6.397, 11.745], [0.024, 10.211, 5.734], [1.282, 4.58, 11.666], [4.045, 9.175, 6.203], [4.521, 2.07, 10.896], [6.815, 3.069, 7.212], [0.403, 8.743, 5.213], [2.076, 5.134, 7.573], [9.358, 0.05, 8.424], [3.682, 5.298, 7.795], [0.218, 3.483, 5.019], [10.279, 6.094, 5.33], [7.656, 1.917, 5.093], [4.168, 6.855, 10.562], [0.282, 7.005, 11.975], [7.494, 5.133, 12.131], [1.796, 9.202, 12.679], [0.621, 7.326, 5.953], [3.942, 5.68, 9.389], [8.295, 1.073, 11.952], [5.215, 9.762, 9.86], [6.74, 9.641, 10.325], [2.228, 7.192, 5.742], [1.438, 8.146, 11.571], [4.264, 2.882, 5.904], [7.805, 0.562, 5.958], [8.265, 0.832, 7.503], [9.125, 1.763, 10.732], [5.382, 2.612, 9.559], [6.989, 4.766, 9.386], [6.435, 10.212, 5.954], [4.238, 3.925, 7.161], [0.332, 5.746, 10.946], [4.31, 6.599, 7.041], [1.043, 6.248, 9.583], [3.308, 7.849, 6.751], [1.33, 3.118, 10.928], [1.154, 7.694, 8.817], [9.899, 0.805, 9.708], [7.058, 3.302, 5.641], [8.02, 8.661, 10.26], [4.537, 8.324, 9.992], [5.545, 3.432, 5.024], [0.199, 7.421, 7.538], [-0.022, 2.373, 11.513], [8.461, 3.908, 19.902], [0.345, 7.359, 19.058], [3.023, 3.831, 22.032], [-0.858, 3.834, 23.506], [4.145, 9.142, 19.311], [4.958, 5.764, 16.232], [4.439, 5.586, 21.549], [1.909, 5.581, 21.744], [1.583, 0.33, 23.555], [-0.553, 5.808, 14.879], [5.687, 2.08, 23.132], [-0.539, 5.623, 19.471], [7.16, 5.581, 21.744], [5.688, 9.08, 23.132], [0.791, 4.861, 17.21], [3.336, 2.094, 17.876], [5.56, 7.675, 18.918], [6.832, 7.329, 23.556], [4.392, 3.834, 23.504], [4.436, 2.084, 21.547], [2.039, 3.736, 18.289], [0.438, 9.078, 23.134], [3.021, 0.725, 15.524], [0.622, 3.887, 19.71], [0.438, 5.58, 23.135], [3.025, 7.331, 22.033], [0.565, 10.095, 16.139], [7.654, 4.065, 16.11], [0.438, 2.08, 23.132], [-0.858, 0.334, 23.506], [-0.653, 2.609, 14.984], [8.275, 3.831, 22.032], [8.274, 7.332, 22.032], [-0.859, 7.335, 23.508], [-0.813, 2.085, 21.549], [0.436, 0.01, 18.923], [8.816, 2.264, 17.841], [7.327, 7.207, 18.005], [4.446, 5.81, 19.437], [1.91, 9.08, 21.744], [8.521, 8.831, 17.72], [7.468, 3.796, 18.099], [6.833, 0.33, 23.555], [8.753, 5.607, 17.836], [-0.795, 4.289, 16.005], [5.415, 0.119, 18.844], [1.583, 7.328, 23.557], [1.909, 2.083, 21.743], [6.09, 5.382, 18.243], [7.16, 9.082, 21.744], [1.943, 0.382, 17.278], [1.584, 3.83, 23.558], [8.39, 7.238, 19.904], [8.274, 0.332, 22.031], [3.123, 0.359, 19.966], [4.558, 1.78, 19.46], [6.568, 7.034, 16.125], [3.023, 0.332, 22.031], [4.391, 0.335, 23.505], [-0.811, 5.585, 21.55], [7.16, 2.082, 21.742], [4.391, 7.334, 23.508], [-0.829, 9.045, 19.414], [-0.812, 9.084, 21.548], [8.655, 0.348, 19.943], [3.473, 5.412, 17.674], [5.688, 5.58, 23.134], [4.438, 9.084, 21.549], [3.229, 7.291, 19.935], [0.893, 2.152, 17.811], [6.834, 3.83, 23.557], [-0.502, 1.882, 19.389], [0.954, 0.834, 13.853], [3.785, 6.762, 15.049], [2.969, 9.196, 17.715], [5.862, 2.71, 18.262], [3.482, 3.91, 19.863], [8.115, 7.076, 13.784], [7.333, 3.052, 13.646], [1.385, 7.317, 16.473], [4.326, 8.963, 13.688], [4.952, 1.902, 16.065], [6.717, 9.497, 13.093], [9.133, 10.086, 13.994], [9.419, 5.148, 10.501], [8.754, 0.398, 16.269], [4.946, 4.135, 15.174], [3.665, 4.84, 13.038], [6.798, 1.005, 15.368]]}, "run_times": ["melt and quench of 2 cells with the learned potential PET-MAD, 64 runs (161 atoms): 2,527 to 5,559 s each on 4 vCPUs (AMD EPYC, Intel Xeon).", "r²SCAN relaxation, 128 runs (161 atoms): 138 to 1,475 s each on 16 vCPUs (AMD EPYC, Intel Xeon).", "HSE06 single point, 4 runs (161 atoms): 414 to 770 s each on 16 vCPUs (AMD EPYC, Intel Xeon)."]}